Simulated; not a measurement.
{"formula": "InN", "space_group": "P6_3mc", "property": "a dopant's or impurity's charge states, levels and formation energy", "of": {"defect": "P on In's site"}, "series": ["Guests on In's site in InN (P6_3mc)", "P on In's site in different crystals"], "results": {"r²SCAN": {"method": {"name": "r²SCAN supercell at one k-point, searched from several starting structures in PBEsol, corrected for its size, and set against HSE06's band edges, with the energies of the states that are stable or nearly so from a larger supercell of 140 atoms at four k-points", "program": "VASP 6.6.1 for the supercells and the alignment of the band edges, and our DFT code for the host's permittivities, gap in HSE06 and competing phases, with our own scripts for the search, the relaxations and the size correction", "known_error": "As it's run here, against 16 measured levels of s and p elements on a site (12 in Si or Ge), this method was 0.09 eV off on average, or 7% of the gap (34% at worst), where guessing mid-gap is 31% off. That passed our mark. It gave no value for 2 more. For impurities of all sorts it missed our pass mark in Ge, since it lacked over a fifth of the levels and it often mistook the change from one guest to another: 29 levels were 24% of the gap off on average, and mostly too high. The tests of the method as it's run here weren't blind: the calculation, and our rules for which values count, were refined after results on those cases had been seen, though nothing was fitted to them. Formation energies were checked only for 8 interstitial 3d metals in Si, and were 0.43 eV (16%) from measured ones on average, and mostly too low.", "formation_energies": "They are VASP's, all raised by 0.08 eV, which is our DFT code's difference from it on single points at a charge of +2, each with its own elements. That is because VASP's PAW files here are lighter."}, "values": {"host_band_gap_in_HSE06_eV": 0.68, "stable_charges": [2, 1, 0], "further_charges_may_be_stable": true, "transition_levels": [{"charges": "+2/+1", "rests_on": "a hydrogen-like model with r²SCAN's band mass", "above_valence_band_eV": 0.66, "below_conduction_band_eV": 0.02, "kind": "shallow donor"}, {"charges": "+1/0", "rests_on": "a hydrogen-like model with r²SCAN's band mass", "above_valence_band_eV": 0.67, "below_conduction_band_eV": 0.01, "kind": "shallow donor"}], "formation_energy_with_fermi_level_at_valence_band_top_eV": {"+2": -2.17, "+1": -1.51, "0": -0.84}, "formation_energy_with_fermi_level_in_mid_gap_eV": -1.49, "growth_for_these_energies": {"chemical_potentials_from_elements_at_0_K_eV": {"P": -1.29, "In": 0.0}, "in_equilibrium_with": ["elemental In", "solid In₃P₇N₁₂ from our own calculations"]}}, "bader_charges": {"method": "Bader's partition of r²SCAN's density in our DFT code, on VASP's structures and spins, in units of e. They are usually much smaller than formal charges.", "by_the_cell's_charge": {"+2": {"guest": 3.35, "atom_that_it_replaces": 1.55, "nearest_neighbours": [{"element": "N", "count": 4, "mean_charge": -1.79, "in_the_perfect_crystal": -1.55}]}}}, "second_code": {"method": "Our DFT code repeated the stable states in r²SCAN as single points on VASP's structures and spins, with its own PAW files and its own energies of the elements. It then searched each for a lower electronic state, with the spin free and the atoms held. The structures, the band edges, any change in a larger supercell and any hydrogen-like estimate are taken from the first calculation, so those aren't checked.", "formation_energy_from_the_elements_in_mid_gap": {"VASP_eV": -2.85, "dft_eV": -2.78, "difference_as_percent": 2.7}, "search_by_charge": {"+2": "It found no state more than 0.05 eV lower."}}}, "HSE06": {"method": {"name": "HSE06 supercell at one k-point, with the atoms relaxed from where r²SCAN left them after a search in PBEsol, and corrected for its size, with r²SCAN's changes of energy in a larger supercell of 140 atoms at four k-points", "program": "Our DFT code, after the semilocal runs in VASP 6.6.1, with our own scripts for the search, the relaxations and the size correction", "known_error": "As it's run here, against 18 measured levels of s and p elements on a site (13 in Si or Ge), this method was 0.08 eV off on average, or 9% of the gap (36% at worst), and mostly too high, where guessing mid-gap is 32% off. That passed our mark. For impurities of all sorts it missed our pass mark in Ge, since it lacked over a fifth of the levels and it often mistook the change from one guest to another: 30 levels were 24% of the gap off on average, and mostly too high. The tests of the method as it's run here weren't blind: the calculation, and our rules for which values count, were refined after results on those cases had been seen, though nothing was fitted to them."}, "values": {"host_band_gap_eV": 0.68, "stable_charges": [2, 1, 0], "further_charges_may_be_stable": true, "transition_levels": [{"charges": "+2/+1", "rests_on": "a hydrogen-like model with r²SCAN's band mass", "above_valence_band_eV": 0.66, "below_conduction_band_eV": 0.02, "kind": "shallow donor"}, {"charges": "+1/0", "rests_on": "a hydrogen-like model with r²SCAN's band mass", "above_valence_band_eV": 0.68, "below_conduction_band_eV": 0.0, "kind": "shallow donor"}]}}, "DD-RSH-CAM": {"method": {"name": "DD-RSH-CAM supercell at one k-point, with the atoms relaxed from where r²SCAN left them after a search in PBEsol, and corrected for its size, with r²SCAN's changes of energy in a larger supercell of 140 atoms at four k-points", "program": "Our DFT code, after the semilocal runs in VASP 6.6.1, with our own scripts for the search, the relaxations and the size correction", "known_error": "As it's run here, against 16 measured levels of s and p elements on a site (13 in Si or Ge), this method was 0.10 eV off on average, or 10% of the gap (42% at worst), and mostly too high, where guessing mid-gap is 31% off. That passed our mark. It gave no value for 2 more. For impurities of all sorts it missed our pass mark in Ge, since it lacked over a fifth of the levels and it often mistook the change from one guest to another: 30 levels were 23% of the gap off on average, and mostly too high. The tests of the method as it's run here weren't blind: the calculation, and our rules for which values count, were refined after results on those cases had been seen, though nothing was fitted to them."}, "values": {"host_band_gap_eV": 0.68, "stable_charges": [2, 1, 0], "further_charges_may_be_stable": true, "transition_levels": [{"charges": "+2/+1", "rests_on": "a hydrogen-like model with r²SCAN's band mass", "above_valence_band_eV": 0.66, "below_conduction_band_eV": 0.02, "kind": "shallow donor"}, {"charges": "+1/0", "rests_on": "a hydrogen-like model with r²SCAN's band mass", "above_valence_band_eV": 0.68, "below_conduction_band_eV": 0.0, "kind": "shallow donor"}]}}}, "agreement": "The functionals r²SCAN, HSE06 and DD-RSH-CAM agree that this defect can turn positive (a donor level), and that it is stable at a charge of +2, +1 and 0. A level counts here however deep it is, and needn't dope the crystal. Further charges may be stable in each. Of the levels that can be compared, (+1/0) differs most: r²SCAN, HSE06 and DD-RSH-CAM make it shallow by the same hydrogen-like model, and differ by 1% of the gap. These results aren't independent: the hybrids start from r²SCAN's structures and spins, or from each other's, and try no other charge, and r²SCAN takes HSE06's band edges.", "formation_energy_from_the_elements_in_mid_gap": {"about": "The guest comes from its element at 0 K, and any atom that it replaces returns to its own, so no compound limits their chemical potentials. The Fermi level is in the middle of HSE06's gap, and each method has its own lowest charge there. The elements have r²SCAN's structures and magnetic orders in each method, but for weak moments and moves worth under 0.05 eV, and any change that r²SCAN found in a larger supercell is added in each. Unless it's noted otherwise, the r²SCAN and rev-vdW-DF2 values are VASP's, shifted by our DFT code's difference from it on single points in r²SCAN. The HSE06 value comes from the same code and supercells as its levels, with no dispersion forces. The rev-vdW-DF2 value comes from single points in VASP on r²SCAN's structures and spins, at each charge within 0.5 eV of the lowest in r²SCAN. HSE06's and rev-vdW-DF2's formation energies haven't been checked against measurements.", "r²SCAN": {"program": "VASP, shifted towards our DFT code", "charge": 2, "energy_eV": -2.78}, "HSE06": {"program": "our DFT code", "charge": 2, "energy_eV": -2.85, "by_charge_with_fermi_level_at_valence_band_top_eV": {"+2": -3.52}}, "rev-vdW-DF2": {"program": "VASP, shifted towards our DFT code", "charge": 2, "energy_eV": -2.9}, "agreement": {"on_the_sign": "they agree", "spread_eV": 0.12, "spread_as_percent_of_the_mean_size": 4}}, "explaining_quantities": {"about": "These are for the first supercell, and the charges that came out stable, except those whose energy is only an estimate. Each functional relaxes from the last one's structure, and stops once it's predicted to gain under 8 meV more (16 in r²SCAN, after its first step), so distances may be a few hundredths of an Å off its own minimum, or still the last one's. One k-point can split bonds that should be equal, by as much as 6% for a soft centre in a narrow gap, and so a splitting of that size doesn't show a real distortion. A guest's move off its site may be false too. Orbitals are Kohn–Sham ones at the supercell's one k-point, which misses the band edges, and count from that functional's own valence-band top with no correction for the cell's charge, so they aren't transition levels. The nearest atoms needn't all be bonded.", "host_band_edges_on_r²SCAN's_structure_with_the_mean_potentials_aligned": {"r²SCAN": {"valence_band_top_eV": 0.0, "conduction_band_bottom_eV": 0.08}, "HSE06": {"valence_band_top_eV": -0.49, "conduction_band_bottom_eV": 0.19}}, "host_static_permittivity_in_HSE06_principal_values": [12.0, 12.0, 13.5], "r²SCAN": {"moments_and_shares": "within VASP's atomic spheres", "nearest_atoms_of_the_replaced_atom_Å": {"N": [2.16, 2.16, 2.16, 2.17]}, "by_charge": {"+2": {"nearest_atoms_Å": {"N": [1.71, 1.71, 1.72, 1.72]}, "guest_off_its_site_Å": 0.01, "largest_move_of_a_host_atom_Å": 0.45, "the_cell's_moment_μB": 0, "highest_filled_orbital": {"eV": -0.2, "percent_on_the_guest": 0}, "lowest_empty_orbital": {"eV": 1.18, "percent_on_the_guest": 1}}}}, "HSE06": {"moments_and_shares": "Hirshfeld's and Voronoi's, in our DFT code", "nearest_atoms_of_the_replaced_atom_Å": {"N": [2.16, 2.16, 2.16, 2.17]}, "by_charge": {"+2": {"nearest_atoms_Å": {"N": [1.71, 1.72, 1.72, 1.72]}, "guest_off_its_site_Å": 0.0, "largest_move_of_a_host_atom_Å": 0.46, "the_cell's_moment_μB": 0, "highest_filled_orbital": {"eV": -0.25, "percent_on_the_guest": 0}, "lowest_empty_orbital": {"eV": 1.8, "percent_on_the_guest": 1}}}}, "DD-RSH-CAM": {"moments_and_shares": "Hirshfeld's and Voronoi's, in our DFT code", "nearest_atoms_of_the_replaced_atom_Å": {"N": [2.16, 2.16, 2.16, 2.17]}, "by_charge": {"+2": {"nearest_atoms_Å": {"N": [1.71, 1.71, 1.72, 1.72]}, "guest_off_its_site_Å": 0.0, "largest_move_of_a_host_atom_Å": 0.46, "the_cell's_moment_μB": 0, "highest_filled_orbital": {"eV": -0.26, "percent_on_the_guest": 0}, "lowest_empty_orbital": {"eV": 1.97, "percent_on_the_guest": 1}}}}}, "structure": {"host": {"relaxed_in": "r²SCAN", "relaxed_by": "our DFT code", "cell": {"a": 3.547, "c": 5.722}, "sites": [["In", "2b", "1/3", "2/3", 0], ["N", "2b", "1/3", "2/3", 0.3794]], "starting_structure": "a measured one from the Crystallography Open Database"}, "defect_in_r²SCAN": {"supercell_vectors_Å": [[10.642, 0.0, 0.0], [5.321, 9.217, 0.0], [0.0, 0.0, 11.444]], "the_16_nearest_atoms_from_the_guest_by_charge_Å": {"+2": [["N", 0.0, 0.0, 1.71], ["N", 0.0, 1.62, -0.56], ["N", 1.41, -0.81, -0.56], ["N", -1.41, -0.81, -0.56], ["In", -0.01, 2.04, 2.76], ["In", 1.77, -1.03, 2.76], ["In", -1.78, -1.03, 2.77], ["In", -0.01, 1.98, -2.85], ["In", 1.72, -1.0, -2.85], ["In", -1.73, -1.0, -2.84], ["In", -3.52, 0.04, 0.0], ["In", 3.52, 0.04, 0.0], ["In", -1.72, -3.07, 0.0], ["In", 1.8, 3.03, 0.0], ["In", -1.8, 3.03, 0.0], ["In", 1.73, -3.07, -0.01]]}}}, "notes": {"on all the methods": ["Charges from +2 to 0 were calculated, in a supercell of 72 atoms whose images lie 10.6 Å apart. There, at one mean-value k-point, away from Γ, VASP relaxed 14 defect structures with PBEsol, and then, with r²SCAN, the best at each charge that the defect held. A relaxation stops, often at its first step in the second functional, once it is predicted to gain under 4 meV more in the first or 8 meV in the second (16 after its first step), and that gain is counted. One that runs out of steps may have up to 50 meV left. The size correction (after Kumagai and Oba) uses a static permittivity of 12.0 to 13.5 by axis, from our DFT code's perturbation theory with HSE06. That permittivity may not be converged. Of the structures in PBEsol, 4 began from random distortions, at a charge of +2. Where PBEsol left other forms near the best there, the lowest few were relaxed in r²SCAN too. That stage found no clearly lower state that is counted.", "No run was made at a negative charge, since the search stops where PBEsol shows no level of the defect's own for more electrons, so such a state isn't ruled out.", "With so narrow a gap in r²SCAN the bands are far from parabolic, so the band mass is rough, and so is a shallow level's depth.", "Only the nearest neighbours are listed, so longer bonds may be left out.", "Every value leaves out spin–orbit coupling.", "The host was relaxed with its symmetry kept. On a coarser k-mesh that both codes took, VASP's gap with the supercell's PAW files differs from our DFT code's in HSE06 by −0.010 eV (−1.4%), and in DD-RSH-CAM by +0.002 eV (+0.3%).", "DD-RSH-CAM's share of exact exchange comes from the electronic permittivity in HSE06, since r²SCAN nearly closes the gap, and wasn't made self-consistent. Fitted to the screening in the random-phase approximation on r²SCAN's bands, its inverse range is 1.35 Å⁻¹.", "The search can still miss a lower structure. In 91 settled defects of a random sample, twelve further random starting structures at each charge that they held lowered the least energy at some Fermi level by over 0.1 eV in 11, in r²SCAN's first supercell. The median of those falls was 0.4 eV (17% of the gap), and the largest 1.9 eV. Counting unstable charges too, 27 of 424 states fell by over 0.1 eV. This record's values include no such further random structures.", "To scale any error here, 0.1 eV is 15% of this crystal's gap in HSE06. The tests and other runs of ours that the methods' notes cite mostly used earlier builds of the programs."], "on r²SCAN": ["Its formation energy is below zero at every Fermi level, so either the crystal takes up this defect in bulk, or a competing phase that would limit it isn't listed.", "Aligned by the mean electrostatic potential, HSE06's valence-band top lies 0.49 eV below r²SCAN's, and its conduction-band bottom 0.11 eV above r²SCAN's, whose gap is 0.08 eV with the supercell's settings. Unless it is said below, a deep level stays put while those edges move, so its depth changes by that edge's shift.", "With r²SCAN, VASP also relaxed the states that are stable or nearly so in a larger supercell, of 140 atoms whose images lie 13.6 Å apart, and corrected them likewise. That changed their energies by −0.26 eV at +2. In that cell they and the perfect crystal were last relaxed with four k-points in place of one, which by itself changed their energies by up to 0.01 eV. The results include those changes, while the structures are the first cell's. Any other charge takes the change of the nearest one that was repeated. Counting from the valence-band top, the first cell alone gave (+2/+1) shallow, about 0.021 eV from the conduction-band bottom by a hydrogen-like model; (+1/0) shallow, under 0.01 eV from the conduction-band bottom by a hydrogen-like model. A still larger cell might move the formation energy by up to as much again, either way.", "The level (+2/+1) is shallow: no deeper state of its electron was found by a search that began in PBEsol, and a hydrogen-like model with a calculated band mass of 0.062 free-electron masses binds it by roughly 0.021 eV. The level (+1/0) is shallow: no deeper state of its electron was found by a search that began in PBEsol, and a hydrogen-like model with a calculated band mass of 0.062 free-electron masses binds it by under 0.01 eV.", "At a charge of +2, it has 4 N at 1.71 Å, where In had 4 N at 2.16 Å.", "By these energies the crystal can't form from N₂ at 1000 K and 1 bar (−1.03 eV for N), so the growth that needs the least of that gas is taken, whether or not it is the best.", "The chemical potentials rest on energies at 0 K in r²SCAN, by our DFT code, of the elements, the host and any competing phases, each relaxed within its symmetry and searched for lower magnetic states in small cells. Those phases were picked from lists of known and predicted crystals by earlier calculations and learned potentials' estimates, so one may have been missed. Unmeasured cells that seem to be only the host with a little of the guest weren't counted.", "The potentials depend on a compound of which our lists have no measured structure. If it isn't really so stable, the defect would usually cost less."], "on HSE06": ["Our DFT code then relaxed the perfect cell and two of the defect's structures in HSE06, on the same lattice. The perfect cell's atoms hardly moved. The valence-band top and the gap of 0.68 eV are HSE06's by our DFT code for the crystal's own cell, whose atoms were relaxed likewise, but on a k-mesh and with its symmetry kept. That hardly changed the gap.", "At each structure's end our DFT code searched for a lower electronic state, with the net spin free. The atoms were held in that search, so it can miss a state that is lower only once they have moved. For the states that count it found none more than 0.03 eV lower.", "With r²SCAN, VASP also relaxed the states that are stable or nearly so in a larger supercell, of 140 atoms whose images lie 13.6 Å apart, and corrected them likewise. That changed their energies by −0.26 eV at +2. In that cell they and the perfect crystal were last relaxed with four k-points in place of one, which by itself changed their energies by up to 0.01 eV. HSE06 wasn't run in that cell, and its energies at those charges are given the same changes. Any other charge takes the change of the nearest one that was repeated.", "As the Fermi level rises through the gap, the defect's charge goes from +2 to +1, then 0. (+2/+1) is shallow: no deeper state of its electron was found, and a hydrogen-like model with a calculated band mass of 0.062 free-electron masses binds it by roughly 0.021 eV. (+1/0) is shallow: no deeper state of its electron was found, and a hydrogen-like model with a calculated band mass of 0.062 free-electron masses binds it by under 0.01 eV. No negative state was found to be stable in the gap.", "Counting from the valence-band top, the study from r²SCAN's energies, in the same gap, has (+2/+1) shallow, about 0.021 eV from the conduction-band bottom by a hydrogen-like model; (+1/0) shallow, under 0.01 eV from the conduction-band bottom by a hydrogen-like model.", "At a charge of +2, it has 4 N at 1.72 Å, where In had 4 N at 2.16 Å.", "In HSE06 some of the charge is in a band at a charge of +1, so that state is left out.", "The defect's own relaxation in HSE06 gained 0.01 eV at +2.", "These further numbers aren't settled. A state at a charge of +1 isn't counted, since some of the charge is in a band. If it is counted, then by HSE06's own states, at +2 and +1, (+2/+1) lies 0.70 eV inside the conduction band. The energy of so spread an electron depends on the cell. At its one k-point, the perfect crystal's lowest empty level lies 1.30 eV above the conduction-band bottom, and the electron gains up to 0.12 eV by exchange with itself.", "A shallow level's depth isn't the hybrid's own, since the model takes the mass and permittivity that the study in r²SCAN used."], "on DD-RSH-CAM": ["Our DFT code then relaxed the perfect cell and two of the defect's structures in DD-RSH-CAM, on the same lattice. The perfect cell's atoms hardly moved. The valence-band top and the gap of 0.68 eV are DD-RSH-CAM's by our DFT code for the crystal's own cell, whose atoms were relaxed likewise, but on a k-mesh and with its symmetry kept. That hardly changed the gap. DD-RSH-CAM's share of exact exchange falls from 100% at short range to 14% at long range, which is the inverse of the crystal's electronic permittivity, and is half way between at 0.4 Å.", "At each structure's end our DFT code searched for a lower electronic state, with the net spin free. The atoms were held in that search, so it can miss a state that is lower only once they have moved. For the states that count it found none more than 0.03 eV lower.", "With r²SCAN, VASP also relaxed the states that are stable or nearly so in a larger supercell, of 140 atoms whose images lie 13.6 Å apart, and corrected them likewise. That changed their energies by −0.26 eV at +2. In that cell they and the perfect crystal were last relaxed with four k-points in place of one, which by itself changed their energies by up to 0.01 eV. DD-RSH-CAM wasn't run in that cell, and its energies at those charges are given the same changes. Any other charge takes the change of the nearest one that was repeated.", "As the Fermi level rises through the gap, the defect's charge goes from +2 to +1, then 0. (+2/+1) is shallow: no deeper state of its electron was found, and a hydrogen-like model with a calculated band mass of 0.062 free-electron masses binds it by roughly 0.021 eV. (+1/0) is shallow: no deeper state of its electron was found, and a hydrogen-like model with a calculated band mass of 0.062 free-electron masses binds it by under 0.01 eV. No negative state was found to be stable in the gap.", "Counting from the valence-band top, the study from r²SCAN's energies, in HSE06's gap of 0.7 eV, has (+2/+1) shallow, about 0.021 eV from the conduction-band bottom by a hydrogen-like model; (+1/0) shallow, under 0.01 eV from the conduction-band bottom by a hydrogen-like model.", "At a charge of +2, it has 4 N at 1.71 Å, where In had 4 N at 2.16 Å.", "In DD-RSH-CAM some of the charge is in a band at a charge of +1, so that state is left out.", "The defect's own relaxation in DD-RSH-CAM gained 0.01 eV at +2.", "These further numbers aren't settled. A state at a charge of +1 isn't counted, since some of the charge is in a band. If it is counted, then by DD-RSH-CAM's own states, at +2 and +1, (+2/+1) lies 0.73 eV inside the conduction band. The energy of so spread an electron depends on the cell. At its one k-point, the perfect crystal's lowest empty level lies 1.47 eV above the conduction-band bottom, and the electron gains up to 0.24 eV by exchange with itself.", "A shallow level's depth isn't the hybrid's own, since the model takes the mass and permittivity that the study in r²SCAN used."]}, "run_times": ["HSE06 single point, with a search for lower states, in our DFT code (72 atoms): 283 s on 8 vCPUs (AMD EPYC).", "HSE06 relaxation, with a search for lower states, in our DFT code, 3 runs (72 atoms): 118 to 501 s each on 8 vCPUs (AMD EPYC, Intel Xeon).", "HSE06 band edges of the host in our DFT code (4 atoms): 7 s on 16 vCPUs (AMD EPYC).", "HSE06 relaxation of the host's own cell in our DFT code (4 atoms): 11 s on 8 vCPUs (AMD EPYC).", "DD-RSH-CAM single point, with a search for lower states, in our DFT code (72 atoms): 389 s on 8 vCPUs (AMD EPYC).", "DD-RSH-CAM relaxation, with a search for lower states, in our DFT code, 3 runs (72 atoms): 257 to 1,131 s each on 8 vCPUs (AMD EPYC, Intel Xeon).", "DD-RSH-CAM band edges of the host in our DFT code, 2 runs (4 atoms): 10 to 19 s each on 16 vCPUs (AMD EPYC, Intel Xeon).", "DD-RSH-CAM relaxation of the host's own cell in our DFT code (4 atoms): 12 s on 8 vCPUs (AMD EPYC).", "HSE06 single point of a reference in our DFT code, 2 runs (1 to 4 atoms): 24 to 54 s each on 8 vCPUs (AMD EPYC, Intel Xeon).", "r²SCAN single point, with a search for lower states, in our DFT code, 2 runs (72 atoms): 39 to 138 s each on 8 vCPUs (AMD EPYC, Intel Xeon).", "r²SCAN single point of a reference in our DFT code, 2 runs (1 to 4 atoms): 4 to 5 s each on 8 vCPUs (AMD EPYC)."]}